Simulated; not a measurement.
{"formula": "BaSeS", "space_group": "Cccm", "property": "orbital make-up of the electronic states", "method": {"name": "r²SCAN+rVV10, with Löwdin's projections of the states", "program": "our DFT code", "known_error": "In our tests on 61 crystals, our DFT code and VASP agreed within 0.05 eV on a centre and 1 point on a share nine times in ten, but another choice of orbitals often changes a share by 10 to 60% of itself, and typically moves a centre by 0.1 eV, or by 0.3 for an early metal's d and 0.7 for a metal's p."}, "notes": ["Our DFT code projects the states on free atoms' orbitals, made orthogonal by Löwdin's method, and our own script averages over energy, so counts and shares are approximate.", "A shell's centre is the mean energy of the middle 80% of its filled states, over all its element's atoms, and its marks are the means around their 10% and 90% points. Its count includes its share of the bonds, so a formally empty shell has one too.", "Energies are from the valence-band top, and states are counted down to −17 eV. A shell may have gaps between its marks, so its centre is a mean and needn't be a level. Weight in a distant band can pull a mark far out, and the centre too.", "The shares of the highest filled and the lowest empty state are means over any states that are degenerate with them. Those within 0.3 eV can differ, since a flatter band nearby can outweigh that state.", "The rest of the states lies in shells that aren't named, such as most elements' outer s, or in no orbital, as between the atoms. Most metals' empty p shells aren't projected on, so their neighbours' counts and shares take in part of that weight.", "The empty d shell of Ba is projected on for the shares, and not for the counts.", "The d shell of Ba is wide enough to take in part of the neighbours' states, so its weight in the filled states can be too high.", "These states are calculated without spin–orbit coupling, which would split Ba 5p and Se 4p."], "caution": "The crystal's structure or ground state is in some doubt; see the notes after the results.", "values": {"filled_shells": {"Ba 5p": {"electrons_per_atom": 6.0, "centre_eV": -12.48, "lower_mark_eV": -13.3, "upper_mark_eV": -11.6}, "Se 4p": {"electrons_per_atom": 4.7, "centre_eV": -2.2, "lower_mark_eV": -5.6, "upper_mark_eV": -0.6}, "S 3p": {"electrons_per_atom": 4.9, "centre_eV": -2.33, "lower_mark_eV": -5.5, "upper_mark_eV": -0.6}}, "shares_within_0.3_eV_of_the_valence_band_top_percent": {"S 3p": 48, "Se 4p": 43, "Ba 5d": 6, "the rest": 3}, "shares_within_0.3_eV_of_the_conduction_band_bottom_percent": {"Se 4p": 58, "S 3p": 22, "Ba 5d": 7, "the rest": 13}, "shares_of_the_highest_filled_state_percent": {"S 3p": 50, "Se 4p": 45, "Ba 5d": 2, "the rest": 2}, "shares_of_the_lowest_empty_state_percent": {"Se 4p": 63, "S 3p": 15, "Ba 5d": 9, "the rest": 13}}, "structure": {"cell": {"a": 4.678, "b": 27.133, "c": 8.661}, "sites": [["Ba", "4a", 0, 0, 0.25], ["Ba", "8h", 0, 0.3335, 0.25], ["Se", "4e", 0.25, 0.25, 0], ["Se", "8l", 0.2468, 0.4132, 0], ["S", "4d", 0, 0.5, 0], ["S", "8l", 0.0069, 0.8333, 0]], "relaxed_in": "r²SCAN+rVV10", "starting_structure": "a calculated one from the Alexandria database"}, "ground_state": {"method": "r²SCAN+rVV10", "program": "our DFT code", "energy_above_hull_meV_per_atom": 91, "magnetic_order": "none"}, "notes_on_the_results": {"notes": ["The highest energy at which Ba 5p holds most of the states is −11.63 eV, with no empty range between that and the next filled states.", "The remaining notes are on the crystal's structure and ground state.", "At its size, the gap in r²SCAN+rVV10 is typically 20 to 40% too narrow, by our tests, and can be under half the real one."]}, "run_times": {"this_property": ["Our DFT code, r²SCAN+rVV10 single point with density of states, 2 runs (18 atoms, 108 k-points, 1,008-point k-mesh for the density of states): 85 s to 1.8 min each on 16 vCPUs (AMD EPYC).", "Of these, the runs added for the analysis of the shells (methods run: r²SCAN+rVV10) used 23 vCPU-minutes.", "Of these, the runs added for the analysis of the band edges (methods run: r²SCAN+rVV10) used 29 vCPU-minutes.", "A calculation may also rest on runs that weren't added for it."]}}